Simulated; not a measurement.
{"formula": "MnAlCr2Se6", "space_group": "R3", "property": "relaxed structure and formation energy", "method": {"name": "r²SCAN", "program": "dft", "known_error": "On magnetic metals in our tests, it missed measured formation enthalpies by 0.08 eV per atom and volumes by 2% on average. Its competing phases and elements may have used any of our builds. Put on one zero, their energies agreed within 0.13 meV per atom in nine of ten, but about one magnetic run in fifty ended in another state."}, "notes": ["A learned potential took the relaxation's first steps, and DFT finished it. No distortion of lower symmetry was looked for, except any that an order of spins or orbitals brings, so the crystal may be unstable against one.", "The hull is built from a list of measured and predicted phases of these elements, in the same method. Most of those were relaxed by a learned potential and then loosely by DFT, which in a few left the potential's cell as it was.", "In our tests the cohesive energies of 22 transition metals missed by 0.4 eV per atom on average, and a compound carries its elements' errors in proportion.", "The states at the Fermi level are averaged over about 0.1 eV.", "A label such as Cr1 counts that element's sites, in the structure's order.", "Our list of phases has no other structure of this formula, so none was compared.", "Without a U, r²SCAN can turn an insulating sulfide or selenide with moments into a metal, as r²SCAN did GaV₄S₈ in our tests, though most such metals had no gap in HSE06 either.", "r²SCAN can give a metal moments that are too large, or that the real one lacks, and can choose the wrong order."], "caution": "Some of these results are doubtful; see the notes after them.", "values": {"formation_energy_eV_per_atom": -0.799, "energy_above_hull_meV_per_atom": 93, "cohesive_energy_eV_per_atom": 3.7, "band_gap_eV": 0.0, "states_at_fermi_level_per_eV_per_atom": 0.33, "unenhanced_sommerfeld_coefficient_mJ_per_K2_per_mol_of_atoms": 0.77, "density_g_per_cm3": 5.35, "volume_Å3_per_atom": 20.48, "magnetic_order": "ferromagnetic", "kind_of_order_is_decided_in_this_method": true, "net_moment_μB_per_formula_unit": 10.0, "dimensions_of_bonding": 3, "is_polar": true, "nearest_neighbours_Å": {"Al–Se": 2.51, "Cr–Se": 2.52, "Mn–Se": 2.56}, "neighbours": {"Mn": "6 Se (3 at 2.56 and 3 at 2.61 Å) [MnSe₆ octahedron, angles 83 to 99°]", "Al": "6 Se (3 at 2.51 and 3 at 2.59 Å) [AlSe₆ octahedron, angles 82 to 100°]", "Cr1": "6 Se (3 at 2.52 and 3 at 2.58 Å) [CrSe₆ octahedron, angles 84 to 99°]", "Cr2": "6 Se (3 at 2.54 and 3 at 2.57 Å) [CrSe₆ octahedron, angles 84 to 97°]", "Se1": "2 Cr at 2.52 and 2.57 Å, 1 Mn at 2.56 Å and 1 Al at 2.59 Å", "Se2": "1 Al at 2.51 Å, 2 Cr at 2.54 and 2.58 Å and 1 Mn at 2.61 Å"}, "shortest_distances_of_other_pairs_Å": {"Mn–Cr": 3.3, "Al–Cr": 3.32}, "lowest_mixture_of_other_formulas": [{"formula": "AlCrSe3", "space_group": "Pnma", "share_of_atoms": 0.5, "formation_energy_eV_per_atom": -0.952, "structure_is_by_analogy": true}, {"formula": "MnCr2Se4", "space_group": "Fd-3m", "share_of_atoms": 0.35, "formation_energy_eV_per_atom": -0.9, "structure_is_by_analogy": true}, {"formula": "MnSe2", "space_group": "P-3m1", "share_of_atoms": 0.15, "formation_energy_eV_per_atom": -0.675, "structure_is_by_analogy": true}], "energy_above_that_mixture_meV_per_atom": 93}, "structure": {"cell": {"a": 6.416, "c": 17.237}, "sites": [["Mn", "3a", 0, 0, 0], ["Al", "3a", 0, 0, 0.4972], ["Cr", "3a", 0, 0, 0.1917], ["Cr", "3a", 0, 0, 0.6899], ["Se", "9b", 0.0267, 0.669, 0.2615], ["Se", "9b", 0.0229, 0.3536, 0.7635]], "relaxed_in": "r²SCAN", "before_relaxation": {"source": "a calculated one from the Alexandria database", "space_group": "R3", "cell": {"a": 6.437, "c": 17.234}, "sites": [["Mn", "3a", 0, 0, 0], ["Al", "3a", 0, 0, 0.4968], ["Cr", "3a", 0, 0, 0.1919], ["Cr", "3a", 0, 0, 0.6896], ["Se", "9b", 0.0243, 0.6673, 0.2615], ["Se", "9b", 0.0256, 0.3544, 0.7627]]}}, "notes_on_the_results": {"notes": ["Through its 6 Se, Mn shares a face with 1 Cr, edges with 3 Cr, and corners with 6 Al and 3 Cr. Through its 6 Se, Al shares a face with 1 Cr, edges with 3 Cr, and corners with 6 Mn and 3 Cr. Through its 6 Se, Cr1 shares a face with 1 Mn, edges with 3 Al, and corners with 3 Mn and 6 Cr (Cr–Se–Cr 133 to 134°). Through its 6 Se, Cr2 shares a face with 1 Al, edges with 3 Mn, and corners with 3 Al and 6 Cr (Cr–Se–Cr 133 to 134°).", "The formation energy is relative to antiferromagnetic δ-Mn (lower in r²SCAN than its usual form), fcc Al, antiferromagnetic bcc Cr and trigonal Se.", "The MnSe₂ in the mixture lies 46 meV per atom below a measured form, which is in space group Pa-3 (COD 1010097).", "The Mn ions lie on a symmetry axis and, by a rough count from the net moment, may have their d level partly filled, and no run started from a Jahn–Teller distortion that alternates from ion to ion. So r²SCAN could have missed a gap that needs such a distortion, or an order of the orbitals or charges."]}, "run_times": {"relaxation_and_ground_state": ["The learned potential PET-OMat, first guess at the structure, which DFT may not use (10 atoms): 12 s on 4 vCPUs (AMD EPYC).", "r²SCAN single point (10 atoms, 4×4×4 k-mesh, spin-polarised): 16 s on 4 vCPUs (AMD EPYC).", "r²SCAN single point, 20 runs (spin-polarised): from 10 s (10 atoms, 6×6×6 k-mesh, light settings) to 1.9 min (20 atoms, 224 k-points) on 16 vCPUs (AMD EPYC), summing to 9.7 min.", "r²SCAN relaxation, 2 runs (spin-polarised, 6 steps): 26 s (10 atoms, 6×6×6 k-mesh) and 87 s (20 atoms, 108 k-points) on 16 vCPUs (AMD EPYC).", "r²SCAN single point with band energies, 2 runs (10 atoms, 448 k-points, spin-polarised): 22 s (bands at 10 k-points) and 49 s (bands at 172 k-points) on 16 vCPUs (AMD EPYC).", "Together these used 3.4 vCPU-hours."]}}